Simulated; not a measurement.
{"formula": "NiSbP", "space_group": "P2_1/c", "property": "relaxed structure and formation energy", "method": {"name": "r²SCAN", "program": "dft", "known_error": "On compounds other than oxides and halides in our tests, it missed measured formation enthalpies by 0.06 eV per atom and volumes by 1.6% on average. Its competing phases and elements may have used any of our builds. Put on one zero, their energies agreed within 0.13 meV per atom in nine of ten, but about one magnetic run in fifty ended in another state."}, "notes": ["A learned potential took the relaxation's first steps, and DFT finished it. No distortion of lower symmetry was looked for, except any that an order of spins or orbitals brings, so the crystal may be unstable against one.", "The values with spin–orbit coupling rest on a further run, with no atom moved. All the others leave it out.", "The hull is built from a list of measured and predicted phases of these elements, in the same method. Most of those were relaxed by a learned potential and then loosely by DFT, which in a few left the potential's cell as it was.", "In our tests the cohesive energies of 22 transition metals missed by 0.4 eV per atom on average, and a compound carries its elements' errors in proportion.", "The states at the Fermi level are averaged over about 0.1 eV.", "Our list of phases has no other structure of this formula, so none was compared."], "values": {"formation_energy_eV_per_atom": -0.254, "energy_above_hull_meV_per_atom": 71, "cohesive_energy_eV_per_atom": 3.78, "band_gap_eV": 0.0, "states_at_fermi_level_per_eV_per_atom": 0.37, "unenhanced_sommerfeld_coefficient_mJ_per_K2_per_mol_of_atoms": 0.88, "density_g_per_cm3": 6.77, "volume_Å3_per_atom": 17.28, "magnetic_order": "none", "formation_energy_with_spin_orbit_eV_per_atom": -0.252, "band_gap_with_spin_orbit_eV": 0.0, "states_at_fermi_level_with_spin_orbit_per_eV_per_atom": 0.37, "dimensions_of_bonding": 3, "is_polar": false, "nearest_neighbours_Å": {"Ni–P": 2.26, "Ni–Sb": 2.54}, "neighbours": {"Ni": "3 P (1 at 2.26 and 2 at 2.28 Å) and 3 Sb (1 at 2.54, 1 at 2.57 and 1 at 2.60 Å)", "Sb": "3 Ni (1 at 2.54, 1 at 2.57 and 1 at 2.60 Å) and 2 P at 2.55 and 3.20 Å [2 more P at 3.41 to 3.45 Å]", "P": "3 Ni (1 at 2.26 and 2 at 2.28 Å) and 2 Sb at 2.55 and 3.20 Å"}, "shortest_distances_of_other_pairs_Å": {"Sb–Sb": 3.3, "Ni–Ni": 3.37}, "lowest_mixture_of_other_formulas": [{"formula": "Ni5P4", "space_group": "P6_3mc", "share_of_atoms": 0.5, "formation_energy_eV_per_atom": -0.504, "structure_is_from": "the Materials Project"}, {"formula": "Sb", "share_of_atoms": 0.333}, {"formula": "NiP2", "space_group": "Pnnm", "share_of_atoms": 0.167, "formation_energy_eV_per_atom": -0.436, "structure_is_by_analogy": true}], "energy_above_that_mixture_meV_per_atom": 71}, "structure": {"cell": {"a": 6.036, "b": 5.889, "c": 6.056, "beta": 105.58}, "sites": [["Ni", "4e", 0.2212, 0.0203, 0.2374], ["Sb", "4e", 0.3448, 0.6253, 0.1517], ["P", "4e", 0.1373, 0.1383, 0.8649]], "relaxed_in": "r²SCAN", "before_relaxation": {"source": "a calculated one from the Alexandria database", "space_group": "P2_1/c", "cell": {"a": 6.085, "b": 5.928, "c": 6.108, "beta": 106.48}, "sites": [["Ni", "4e", 0.2189, 0.0201, 0.2338], ["Sb", "4e", 0.3449, 0.6249, 0.151], ["P", "4e", 0.1384, 0.1405, 0.8624]]}}, "notes_on_the_results": {"notes": ["Through its 3 P, Ni shares an edge with 1 Ni, and corners with 4 Ni (Ni–P–Ni 124 to 127°). That count leaves out Sb.", "The formation energy is relative to ferromagnetic fcc Ni, rhombohedral Sb and black P (measured enthalpies usually start from red P or else from white P, which lies higher).", "The NiP₂ in the mixture lies 20 meV per atom below a measured form, which is in space group C2/c (COD 1526196).", "No lower state came from starting with parallel spins."]}, "run_times": {"relaxation_and_ground_state": ["The learned potential PET-OMat, first guess at the structure, which DFT may not use (12 atoms): 8 s on 4 vCPUs (Intel Xeon).", "r²SCAN single point, 2 runs (12 atoms): 21 s (40 k-points, spin-polarised) and 22 s (150 k-points, light settings) on 4 vCPUs (Intel Xeon).", "r²SCAN single point, 3 runs (12 atoms): from 5 s (150 k-points, spin-polarised, light settings) to 15 s (448 k-points) on 16 vCPUs, summing to 31 s.", "r²SCAN relaxation, 2 runs (12 atoms): 19 s (180 k-points, 6 steps) and 31 s (448 k-points, 7 steps) on 16 vCPUs (Intel Xeon).", "r²SCAN single point with band energies (12 atoms, 240 k-points, bands at 323 k-points): 24 s on 16 vCPUs (Intel Xeon).", "r²SCAN single point with density of states (12 atoms, 90 k-points, 720-point k-mesh for the density of states): 15 s on 16 vCPUs (Intel Xeon).", "r²SCAN+SOC single point with density of states (12 atoms, 90 k-points, 720-point k-mesh for the density of states): 67 s on 16 vCPUs (Intel Xeon).", "Together these used 53 vCPU-minutes."]}}